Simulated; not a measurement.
{"formula": "Ba5Ti4MoO15", "space_group": "Cmmm", "property": "relaxed structure and formation energy", "method": {"name": "r²SCAN+U (U = 1.4 eV on Ti and 2.7 eV on Mo)", "program": "dft", "known_error": "On oxides and halides with a U in our tests, it missed measured formation enthalpies by 0.03 eV per atom and volumes by 1% on average. Its competing phases and elements may have used any of our builds. Put on one zero, their energies agreed within 0.13 meV per atom in nine of ten, but about one magnetic run in fifty ended in another state."}, "notes": ["A learned potential took the relaxation's first steps, and DFT finished it. No distortion of lower symmetry was looked for, except any that an order of spins or orbitals brings, so the crystal may be unstable against one.", "The hull is built from a list of measured and predicted phases of these elements, in the same method. Most of those were relaxed by a learned potential and then loosely by DFT, which in a few left the potential's cell as it was.", "The energies of the metals with a U, and of O₂, F₂ and Cl₂, each have a shift that is fitted to measured formation enthalpies.", "The states at the Fermi level are averaged over about 0.1 eV.", "A label such as Ba1 counts that element's sites, in the structure's order.", "The formation energy is relative to bcc Ba, Ti's fitted energy, Mo's fitted energy and O₂'s fitted energy.", "Our list of phases has no other structure of this formula, so none was compared.", "The relaxed crystal is itself among the listed phases, one from the Materials Project.", "r²SCAN+U can choose the wrong magnetic order, or give one to a crystal that really has none."], "caution": "Some of these results are doubtful; see the notes after them.", "structure": {"cell": {"a": 5.692, "b": 28.443, "c": 3.992}, "sites": [["Ba", "2a", 0, 0, 0], ["Ba", "4i", 0, 0.2003, 0], ["Ba", "4i", 0, 0.398, 0], ["Ti", "4j", 0, 0.1006, 0.5], ["Ti", "4j", 0, 0.2996, 0.5], ["Mo", "2c", 0.5, 0, 0.5], ["O", "2b", 0.5, 0, 0], ["O", "4f", 0.25, 0.25, 0.5], ["O", "4i", 0, 0.1008, 0], ["O", "4i", 0, 0.2997, 0], ["O", "8q", 0.2445, 0.0514, 0.5], ["O", "8q", 0.2489, 0.3493, 0.5]], "relaxed_in": "r²SCAN+U (U = 1.4 eV on Ti and 2.7 eV on Mo)", "before_relaxation": {"source": "a calculated one from the Materials Project", "space_group": "Cmmm", "cell": {"a": 5.753, "b": 28.761, "c": 4.042}, "sites": [["Ba", "2a", 0, 0, 0], ["Ba", "4i", 0, 0.2001, 0], ["Ba", "4i", 0, 0.3986, 0], ["Ti", "4j", 0, 0.1004, 0.5], ["Ti", "4j", 0, 0.3, 0.5], ["Mo", "2c", 0.5, 0, 0.5], ["O", "2b", 0.5, 0, 0], ["O", "4f", 0.25, 0.25, 0.5], ["O", "4i", 0, 0.1001, 0], ["O", "4i", 0, 0.3001, 0], ["O", "8q", 0.2437, 0.0514, 0.5], ["O", "8q", 0.2489, 0.3497, 0.5]]}}, "values": {"formation_energy_eV_per_atom": -3.252, "energy_above_hull_meV_per_atom": 5, "band_gap_eV": 0.0, "states_at_fermi_level_per_eV_per_atom": 0.03, "unenhanced_sommerfeld_coefficient_mJ_per_K2_per_mol_of_atoms": 0.07, "density_g_per_cm3": 6.24, "volume_Å3_per_atom": 12.93, "magnetic_order": "antiferromagnetic", "kind_of_order_is_decided_in_this_method": true, "net_moment_μB_per_formula_unit": 0.0, "dimensions_of_bonding": 3, "is_polar": false, "nearest_neighbours_Å": {"Ti–O": 1.97, "Mo–O": 2.0, "Ba–O": 2.79}, "neighbours": {"Ba1, Ba2 and Ba3": "12 O at 2.79 to 2.90 Å [BaO₁₂ cuboctahedron]", "Ti1 and Ti2": "6 O at 1.97 to 2.02 Å [TiO₆ octahedron]", "Mo": "6 O (2 at 2.00 and 4 at 2.06 Å) [MoO₆ octahedron]", "O1": "2 Mo at 2.00 Å (180° apart) and 4 Ba (2 at 2.85 and 2 at 2.90 Å)", "O2, O3, O4 and O6": "2 Ti at 2.00 to 2.02 Å (180° apart) and 4 Ba at 2.79 to 2.87 Å", "O5": "1 Ti at 1.97 Å, 1 Mo at 2.06 Å (Ti–O–Mo 180°) and 4 Ba (2 at 2.84 and 2 at 2.86 Å)"}, "shortest_distances_of_other_pairs_Å": {"Ba–Ti": 3.44, "Ba–Mo": 3.48, "Ba–Ba": 3.99, "Ti–Ti": 3.99, "Mo–Mo": 3.99}, "lowest_mixture_of_other_formulas": [{"formula": "BaTiO3", "space_group": "R3m", "share_of_atoms": 0.7, "formation_energy_eV_per_atom": -3.412, "structure_is_from": "the Materials Project"}, {"formula": "Ba3TiMo2O9", "space_group": "C2", "share_of_atoms": 0.3, "formation_energy_eV_per_atom": -2.898, "structure_is_by_analogy": true}], "energy_above_that_mixture_meV_per_atom": 5}, "notes_on_the_results": {"notes": ["Through its 12 O, Ba1 shares faces with 6 Ba, 4 Ti and 4 Mo, and corners with 12 Ba. Through its 12 O, Ba2 shares faces with 6 Ba and 8 Ti, and corners with 12 Ba. Through its 12 O, Ba3 shares faces with 6 Ba, 6 Ti and 2 Mo, and corners with 12 Ba. Through its 6 O, Ti1 shares faces with 8 Ba, and corners with 4 Ti (Ti–O–Ti 180°) and 2 Mo. Through its 6 O, Ti2 shares faces with 8 Ba, and corners with 6 Ti (Ti–O–Ti 180°). Through its 6 O, Mo shares faces with 8 Ba, and corners with 4 Ti and 2 Mo (Mo–O–Mo 180°).", "Occupations of the d shells' natural orbitals, out of 1 for each spin, with U = 2.7 eV on Mo and 1.4 eV on Ti: Ti1, 0.28 × 2, 0.19 × 2, 0.17 in both spins; Ti2, 0.28 × 2, 0.18 × 3 in both spins; Mo, majority 0.96, 0.70 × 2, 0.35, 0.34 and minority 0.32, 0.31, 0.19 × 3.", "The electrons with a U may settle in several states, and this is the lowest that a search found in this cell.", "Its Fermi level lies about 0.9 eV above a gap of about 0.6 eV, with 4 electrons between them for every 50 atoms.", "The crystal comes out as a metal with its U, which suits insulators: a U favours moments, and an order of charges or orbitals that would open a gap can be missed."]}, "run_times": {"relaxation_and_ground_state": ["The learned potential PET-MAD, first guess at the structure, which DFT may not use (25 atoms): 12 s on 4 vCPUs (Intel Xeon).", "r²SCAN+U single point, 6 runs (25 atoms): from 28 s to 91 s (both of those: 30 k-points, spin-polarised) on 4 vCPUs, summing to 4.7 min.", "r²SCAN+U single point, 9 runs (spin-polarised): from 16 s (25 atoms, 96 k-points, light settings) to 1.7 min (50 atoms, 140 k-points) on 16 vCPUs (AMD EPYC), summing to 5.7 min.", "r²SCAN+U single point (25 atoms, 280 k-points, spin-polarised): 4 s on one H100 GPU.", "r²SCAN+U search for the lowest filling of the orbitals, 2 runs (spin-polarised, light settings): 84 s (50 atoms, 6 k-points) and 6.6 min (25 atoms, 12 k-points) on 4 vCPUs.", "r²SCAN+U relaxation (25 atoms, 112 k-points, spin-polarised, 6 steps): 5 s on one H100 GPU.", "r²SCAN+U relaxation (50 atoms, 72 k-points, spin-polarised, 4 steps): 2.3 min on 16 vCPUs (AMD EPYC).", "r²SCAN+U single point, 5 runs (50 atoms, spin-polarised, light settings): from 46 s (15 k-points) to 77 s (42 k-points) on 16 vCPUs, summing to 5.2 min.", "r²SCAN+U single point with band energies (50 atoms, 140 k-points, bands at 132 k-points, spin-polarised): 3.5 min on 16 vCPUs (AMD EPYC).", "Together these used 5.3 vCPU-hours and 9 s of an H100."]}}